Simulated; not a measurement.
{"formula": "ScRu2Si", "space_group": "Fm-3m", "property": "optical response and colour of a metal", "method": {"name": "r²SCAN", "program": "dft", "known_error": "In our tests on 21 metals, its reflectance near 633 nm missed the measured one by 4 percentage points in the median, but by 19 to 28 in copper, TiN and AuAl₂, and in an earlier test by 38 in VN."}, "notes": ["The spectrum is that of independent particles, without local fields or spin–orbit coupling. The free electrons' damping isn't calculated, but taken as 0.1 eV. The transitions between bands are smeared by 0.1 eV, and their lifetimes, which would smooth peaks and dips, are left out.", "A reflectance is a flat surface's at normal incidence, and the colour is that of its mirror reflection in daylight. They and ε are means over polarisations. The film is free-standing and has that mean ε, and the sunlight is AM1.5G. The sphere is far smaller than the wavelength, and a value for a range is a mean over photon energy. The dip is the lowest clear local minimum from 390 to 750 nm, and its place is only rough.", "The lowest plasmon is taken as the first energy at which ε₁ rises through zero with an ε₂ under 2, or under 5 if that zero is sharp. The strongest peak of energy loss can lie far higher."], "structure": {"cell": {"a": 6.081}, "sites": [["Sc", "4a", 0, 0, 0], ["Ru", "8c", 0.25, 0.25, 0.25], ["Si", "4b", 0.5, 0.5, 0.5]], "relaxed_in": "r²SCAN", "starting_structure": "a calculated one from the Alexandria database"}, "values": {"unscreened_plasma_energy_of_free_electrons_eV": 4.65, "lowest_plasmon_eV": 1.46, "interband_onset_eV": null, "width_of_clear_window_above_plasmon_eV": 0.0, "reflectance_percent": {"450 nm": 43, "550 nm": 48, "633 nm": 41, "650 nm": 39}, "permittivity_at_633_nm": {"ε1": 15, "ε2": 11}, "dip_in_reflectance": {"wavelength_nm": 420, "reflectance_percent": 30}, "interband_ε2": {"0.5 eV": 69, "0.75 eV": 26, "1 eV": 15, "1.25 eV": 7.1, "1.5 eV": 3.5, "2 eV": 12, "3 eV": 7.0, "5 eV": 24}, "colour_CIELAB": {"L*": 74, "a*": -9, "b*": 5, "C*": 10}, "sunlight_absorbed_by_an_opaque_piece_percent": 49, "daylight_through_a_10_nm_film_percent": 24, "absorption_of_a_small_sphere_in_water_um2_per_um3": {"400 to 700 nm": 11, "700 to 1350 nm": 10}, "mean_interband_ε2_from_800_to_2500_nm": 19}, "ground_state": {"method": "r²SCAN", "program": "dft", "energy_above_hull_meV_per_atom": 47, "magnetic_order": "none"}, "notes_on_the_results": {"notes": ["With the transitions between bands, the lowest plasmon lies at 1.46 eV, where the mean ε₁ rises through zero and ε₂, with the free electrons' part, is 4.2. With such a loss a zero counts only if its width is under a fifth of its energy, and this one's width is 0.18 eV, which depends on the assumed damping.", "Up to 8 eV, the mean ε₂ of the transitions between bands has local peaks of 21 at 2.4 eV, 26 at 3.9 eV and 23 at 4.9 eV. It is already over 1 at 0.3 eV, the lowest energy that is looked at, so no onset is given. It is over 1 at the plasmon, so no clear window, in which it would stay under 1, opens there.", "Between 0.5 and 5 eV, a small sphere of it in water absorbs with its most prominent peak at 1.40 eV, where its cross-section for each volume is 31 μm² per μm³ and ε is −3.1 + 4.7i. The sphere's plasmon needs ε₁ near −3.5 and a small ε₂."]}, "run_times": {"this_property": ["r²SCAN single point with independent-particle optics (4 atoms, 1,024 k-points, 58 bands, k·p interpolation between the k-points): 19 s on 4 vCPUs (AMD EPYC)."]}}